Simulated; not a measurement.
{"material": "amorphous Ge₃₆Se₃₅Te₂₉", "family": "selector and phase-change alloys", "design": {"base": "Ge", "second": "Te", "second_percent": 29, "third": "Se", "third_percent": 35, "fourth": null, "fourth_percent": 0}, "nominal_atomic_percent": {"Ge": 36.0, "Se": 35.0, "Te": 29.0}, "method": "One cell of this glass, which learned potentials quenched from the melt and DFT then relaxed. One cell's values scatter about the glass's. The melts were cooled under a load, which was chosen to bring six trial glasses near their measured densities. So fast a quench leaves more disorder than a real glass has, and the composition may really crystallise or unmix. VASP then calculated the cells in r²SCAN+rVV10 at one k-point, without spin. A cell counts as relaxed if no force is over 0.15 eV/Å. A learned potential proposes how the ions follow a strain or a field, and directions in which it slides are pinned. That can leave one cell's modulus a fifth too high. The moduli are Voigt's averages, an upper bound. Neighbours are counted within 0.4 Å of the sum of their covalent radii but not across four-membered rings, and their means are over the atoms. The mean bond length averages each kind of bond's median. The formation energy is from the elements' crystals and molecules, whose runs had their own cutoff and k-meshes, with no correction. The electrons' responses are plain r²SCAN's. The spectrum is of independent electrons on a finer mesh, with the empty bands raised by HSE06's shift. Tauc's line is fitted where α is 100,000 to 400,000 per cm. The index is at 1550 nm, from that spectrum alone. The index leaves out the defects' absorption, below the Tauc gap or under 0.25 eV in r²SCAN. A nearly gapless cell's index can be a fifth from the others'.", "check_against_measurements": {"summary": "Against measurements on chalcogenide films and glasses, this method's mean error, and its root-mean-square error in a change, were: density 3% low and 4% (32 cases, and 1 with no value); Young's modulus 14% low and 20% (32 cases); index 7% high and 11% (18 cases); dielectric constant κ 4% high and 24% (8 cases, and 2 with no value); Tauc gap 22% low and 29% (27 cases). Over amorphous materials of all sorts, they were 1% high and 2% for 50 bond lengths, and 1% high and 13% for 53 coordination numbers. Between like materials the Tauc gap did no better than predicting no change. There were too few cases to judge dielectric constant κ. No formation energy or thermal conductivity was compared.", "properties": {"density": {"bar": "met", "least_change_taken_as_resolved": "10%"}, "Young's modulus": {"bar": "missed, with an error in a change of 20%, against a bar of 13% and 44% for predicting no change", "least_change_taken_as_resolved": "22%"}, "refractive index": {"bar": "missed, with an error in a change of 11%, against a bar of 3.5% and 22% for predicting no change", "least_change_taken_as_resolved": "13%"}, "mean bond length": {"bar": "missed, with an error in a change of 2.7% among films, against a bar of 2% and 22% for predicting no change", "least_change_taken_as_resolved": "4%"}, "mean coordination number": {"bar": "missed, with an error in a change of 13% (15% among films), against a bar of 10% and 69% for predicting no change", "least_change_taken_as_resolved": "17%"}}, "failed": {"Tauc gap, between like materials": "an error in a change of 29%, against a bar of 9% and 24% for predicting no change"}}, "atoms_in_the_cell": {"Ge": 36, "Se": 35, "Te": 29}, "density_g_per_cm3": 4.851, "youngs_modulus_gpa": 19.126, "mean_coordination": 2.72, "mean_bond_length_angstrom": 2.536, "formation_energy_ev_per_atom": -0.073, "bulk_modulus_gpa": 13.977, "shear_modulus_gpa": 7.518, "failures": [], "structure_from_the_learned_potential": {"cubic_cell_side_angstrom": 14.514, "positions_angstrom": {"Ge": [[13.187, 1.938, 13.613], [8.518, 6.236, 6.026], [10.541, 1.532, 10.916], [8.372, 0.184, 1.933], [13.591, 4.857, 6.55], [11.151, 10.869, 9.917], [13.943, 4.312, 9.617], [0.003, 9.91, 10.806], [6.856, 11.762, 11.172], [12.012, 7.459, 5.963], [7.238, 8.625, 3.617], [7.25, 7.147, 14.417], [3.323, 11.766, 12.292], [2.042, 14.336, 6.385], [3.714, 10.656, 3.851], [7.085, 0.903, 5.312], [9.294, 13.852, 8.289], [14.467, 2.948, 11.695], [9.527, 7.985, 11.549], [10.697, 10.518, 2.896], [6.084, 4.01, 14.437], [5.713, 4.468, 7.702], [13.96, 5.136, 0.421], [13.243, 13.326, 11.694], [3.359, 11.127, 9.593], [1.598, 8.388, 0.25], [1.836, 4.152, 8.657], [5.267, 8.541, 11.261], [8.048, 11.781, 5.314], [5.151, 0.568, 13.687], [3.59, 2.499, 5.723], [3.196, 3.714, 12.538], [9.125, 2.911, 7.758], [3.123, 4.98, 2.122], [11.828, 7.747, 13.646], [6.194, 11.496, 0.862]], "Se": [[7.132, 6.297, 4.068], [4.673, 0.674, 4.733], [13.451, 2.798, 7.693], [13.103, 9.565, 5.554], [9.778, 8.213, 6.231], [7.299, 12.885, 7.356], [11.744, 5.977, 0.679], [6.818, 9.783, 5.66], [5.678, 2.723, 12.429], [0.917, 6.418, 1.86], [13.602, 2.947, 1.257], [9.798, 4.247, 5.92], [12.896, 9.658, 8.991], [4.875, 4.5, 5.482], [11.632, 6.863, 11.43], [2.747, 8.79, 5.08], [12.658, 0.626, 10.203], [11.054, 12.338, 8.086], [5.587, 10.313, 12.892], [8.254, 4.874, 0.13], [12.686, 6.508, 8.012], [10.373, 11.891, 0.981], [6.806, 2.294, 7.887], [11.433, 11.811, 12.059], [9.685, 8.852, 13.765], [10.195, 0.991, 6.858], [0.627, 12.391, 10.585], [9.367, 8.58, 2.549], [1.99, 1.722, 11.573], [0.433, 5.201, 12.794], [10.394, 11.553, 5.043], [8.726, 0.01, 10.482], [7.238, 6.272, 7.999], [10.034, 3.613, 9.835], [9.146, 9.599, 9.866]], "Te": [[13.137, 9.461, 2.915], [4.511, 6.098, 14.382], [1.799, 10.866, 1.827], [0.994, 0.163, 3.322], [4.843, 13.728, 11.176], [4.112, 5.192, 9.634], [1.607, 5.423, 6.336], [13.32, 13.924, 4.769], [10.887, 14.155, 1.975], [7.669, 14.183, 13.982], [13.659, 9.522, 14.265], [5.286, 2.461, 1.872], [3.025, 1.784, 8.203], [3.713, 12.698, 0.724], [2.65, 2.745, 0.658], [14.295, 13.343, 7.35], [12.582, 5.588, 4.254], [5.776, 10.027, 9.176], [5.182, 9.147, 2.094], [3.607, 12.203, 7.118], [1.925, 8.909, 9.014], [10.615, 2.22, 13.38], [8.137, 2.453, 3.103], [1.343, 2.866, 4.433], [7.16, 6.689, 11.653], [6.825, 13.018, 3.344], [13.967, 14.02, 14.088], [1.299, 10.636, 6.242], [2.745, 7.863, 11.551]]}}, "structure_relaxed_by_dft": {"cubic_cell_side_angstrom": 14.594, "positions_angstrom": {"Ge": [[13.263, 1.994, 13.702], [8.741, 6.294, 6.137], [10.559, 1.598, 11.002], [8.183, 0.127, 1.984], [13.789, 4.903, 6.56], [11.094, 10.998, 9.999], [14.037, 4.351, 9.659], [14.473, 10.128, 10.657], [6.348, 11.316, 11.727], [12.215, 7.546, 6.069], [7.334, 8.717, 3.805], [7.347, 7.028, 14.499], [2.564, 12.048, 11.879], [2.037, 14.507, 6.356], [3.782, 10.719, 3.817], [7.184, 0.735, 5.301], [9.367, 14.012, 8.435], [14.576, 2.993, 11.787], [9.774, 8.115, 11.694], [10.737, 10.701, 3.007], [6.077, 3.892, 14.494], [5.864, 4.54, 7.743], [14.074, 5.172, 0.479], [13.341, 13.525, 11.673], [3.209, 10.937, 9.627], [1.721, 8.476, 0.038], [1.909, 4.249, 8.712], [4.892, 7.919, 11.509], [8.202, 11.871, 5.497], [4.785, 0.503, 13.613], [3.757, 2.51, 5.803], [3.283, 3.758, 12.48], [9.206, 2.984, 7.83], [3.142, 5.045, 2.059], [12.117, 7.926, 13.744], [6.26, 10.647, 0.457]], "Se": [[7.345, 6.371, 4.199], [4.75, 0.586, 4.867], [13.581, 2.852, 7.723], [13.247, 9.669, 5.605], [9.987, 8.289, 6.369], [7.432, 12.913, 7.541], [11.904, 6.12, 0.66], [6.966, 9.858, 5.862], [5.671, 2.688, 12.426], [0.991, 6.532, 1.803], [13.629, 2.971, 1.301], [9.96, 4.271, 5.983], [12.753, 9.738, 8.972], [5.06, 4.502, 5.499], [12.001, 7.185, 11.484], [2.758, 8.95, 5.149], [12.696, 0.768, 10.267], [11.184, 12.564, 8.267], [4.724, 9.896, 13.136], [8.219, 4.717, 0.317], [12.989, 6.563, 8.103], [10.495, 12.055, 1.056], [6.899, 2.332, 7.928], [11.666, 11.896, 12.121], [9.996, 9.022, 13.899], [10.324, 1.057, 7.025], [0.555, 12.803, 10.266], [9.402, 8.763, 2.648], [2.005, 1.711, 11.614], [0.452, 5.192, 12.925], [10.548, 11.727, 5.17], [8.761, 0.047, 10.625], [7.455, 6.275, 8.116], [10.059, 3.679, 9.943], [9.079, 9.794, 10.137]], "Te": [[13.164, 9.631, 3.023], [4.629, 6.088, 14.305], [2.062, 10.994, 1.613], [1.467, 0.191, 3.167], [4.716, 13.6, 11.182], [4.186, 5.34, 9.594], [1.73, 5.448, 6.337], [13.619, 14.182, 4.235], [10.73, 14.363, 2.049], [7.288, 14.055, 14.216], [13.912, 9.7, 14.353], [5.143, 2.44, 1.881], [3.065, 1.848, 8.276], [4.315, 12.525, 0.844], [2.619, 2.87, 0.513], [14.18, 13.652, 6.95], [12.721, 5.694, 4.302], [5.556, 9.789, 9.532], [5.182, 8.865, 2.325], [3.559, 12.328, 7.325], [1.613, 8.95, 8.824], [10.68, 2.334, 13.452], [7.975, 2.428, 3.124], [1.577, 2.877, 4.36], [7.544, 6.793, 11.73], [6.9, 12.909, 3.507], [14.041, 14.116, 14.099], [1.372, 10.92, 6.154], [1.979, 7.651, 11.286]]}}, "run_times": ["melt and quench on a learned NEP in LAMMPS, and an anneal on PET-MAD-S 1.6, 6 runs (100 atoms): 659 to 703 s each on 4 vCPUs (Intel Xeon).", "r²SCAN+rVV10 relaxation in VASP, 6 runs (100 atoms): 804 to 2,987 s each on 16 vCPUs (AMD EPYC, Intel Xeon).", "r²SCAN response to a field in VASP, 4 runs (100 atoms): 1,611 to 4,691 s each on 16 vCPUs (AMD EPYC, Intel Xeon).", "r²SCAN+rVV10 force constants in VASP, 4 runs (100 atoms): 386 to 636 s each on 16 vCPUs (AMD EPYC, Intel Xeon).", "r²SCAN+rVV10 elastic constants in VASP, 6 runs (100 atoms): 701 to 976 s each on 16 vCPUs (AMD EPYC, Intel Xeon).", "HSE06 levels in VASP, 4 runs (100 atoms): 184 to 280 s each on 16 vCPUs (AMD EPYC, Intel Xeon).", "r²SCAN optical spectrum in VASP, 4 runs (100 atoms): 432 to 560 s each on 16 vCPUs (AMD EPYC, Intel Xeon)."]}